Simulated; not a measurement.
{"formula": "SbI3", "space_group": "R-3", "property": "the gap and the moments in a hybrid functional", "method": {"name": "a hybrid functional, starting from the crystal as relaxed in r²SCAN+rVV10", "program": "dft", "settings": {"hybrid": "r2SCAN0"}, "run_in": "r²SCAN0", "as_run": ["The DFT code calculated the crystal as relaxed in r²SCAN+rVV10, with no atom moved, in r²SCAN0, which has 25% exact exchange at every range, with the rest of exchange and correlation from r²SCAN."], "in_general": "Bands and any moments are made self-consistent in the hybrid from the ground state's magnetic order, with atoms held and without spin–orbit coupling. The less a crystal screens, the more exact exchange it needs. In our tests against 125 nonmagnetic solids' measured gaps, HSE06 was mostly nearer where PBE0 gave under 5 eV, which averaged 0.5 too wide. PBE0 was nearer above. Beyond 6.5 eV both fell short. The DFT code gives the levels and the moments, and our own scripts find the band edges among them.", "caveats": ["Spin–orbit coupling, which is left out, may narrow this gap. In our tests on 207 iodides, pooled over methods from PBE and r²SCAN to hybrids and G₀W₀, it took 0.2 eV off the gap in the median, and up to 0.5."]}, "notes": ["The DFT code calculated the crystal as relaxed in r²SCAN+rVV10, with no atom moved, in r²SCAN0, which has 25% exact exchange at every range, with the rest of exchange and correlation from r²SCAN."], "structure": {"cell": {"a": 7.423, "c": 20.701}, "sites": [["Sb", "6c", 0, 0, 0.1683], ["I", "18f", 0.0057, 0.3366, 0.919]], "relaxed_in": "r²SCAN+rVV10", "starting_structure": "a measured one from the Crystallography Open Database"}, "values": {"band_gap_by_r²SCAN0_in_eV": 3.35}, "notes_on_the_results": {"notes": ["Band gap (r²SCAN0): 3.35 eV, indirect, from the zone-boundary point k = (0, 0, 1.5) to a point near k = (0.16, 0.15, 0.24). The least direct gap is 3.39 eV, at a point near k = (0, 0, 1.2). Spin–orbit coupling, which is left out, may narrow this gap. In our tests on 207 iodides, pooled over methods from PBE and r²SCAN to hybrids and G₀W₀, it took 0.2 eV off the gap in the median, and up to 0.5. r²SCAN+rVV10's own gap is 2.25 eV, from a point near k = (0, 0.05, 1.12) to a point near k = (0.16, 0.15, 0.24), and its least direct gap is 2.27 eV. Here k is in the reciprocal axes of the conventional cell."]}, "run_times": {"this_calculation": ["r²SCAN0 single point with band energies (8 atoms, 3×3×3 k-mesh, bands at 8 k-points): 2.1 min on 16 vCPUs (Intel Xeon)."]}}